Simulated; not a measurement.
{"formula": "Tb(NO3)3", "space_group": "P2_1/c", "property": "relaxed structure and formation energy", "method": {"name": "r²SCAN+rVV10", "program": "our DFT code", "known_error": "On layered crystals in our tests, it missed measured formation enthalpies by 0.08 eV per atom and volumes by 1.9% on average. Its competing phases and elements may have used any of our builds. Put on one zero, their energies agreed within 0.13 meV per atom in nine of ten, but about one magnetic run in fifty ended in another state."}, "notes": ["The hull is built from a list of measured and predicted phases of these elements, in the same method. Most of those were relaxed by a learned potential and then loosely by DFT, which in a few left the potential's cell as it was.", "A label such as N1 counts that element's sites, in the structure's order.", "The formation energy is relative to hcp Tb (taken without spin, though weak 5d moments would lower that metal by about 20 meV per atom in r²SCAN with 4f frozen), N₂ molecules and O₂ molecules.", "Our list of phases has no other structure of this formula, so none was compared.", "Tb is calculated as trivalent, with its 4f electrons held in the core, so their moment and levels are left out. Its PAW file is pslibrary's, regenerated with an added f projector that was set by agreement with VASP.", "Holding 4f in the core leaves false steps in formation energy from one lanthanide to the next. In our tests against measurement, and relative to La₂O₃, the sesquioxides in plain r²SCAN are bound too weakly by 0.4 eV for each Pr, 0.25 for Nd and 0.1 for Sm, and too strongly by up to 0.1 for Tb to Er and 0.2 for Tm. Gd's and Lu's, with 4f in the valence, are 0.15 and 0.2 too weak on that scale. The steps are smaller in alloys. The energy above the hull mostly cancels these steps. A frozen 4f shell overstates the lanthanides' contraction. In our r²SCAN tests against measured cells, insulators' volumes were typically 2% too large with Pr or Nd and 1 to 2% too small with Dy to Tm, against 0.5% too large with Y, La or Lu. Tb's filled 4f level can really lie above the anions' bands, and narrow the gap greatly. Tb₂O₃'s measured optical gap is 3.8 eV (quoted by Gillen et al., arXiv:1208.0503), while in our test HSE06 gave 5.1 with Tb's 4f shell frozen.", "The gap in r²SCAN+rVV10 is usually too narrow, unless a real 4f level lies inside it."], "structure": {"cell": {"a": 10.869, "b": 6.116, "c": 9.584, "beta": 93.12}, "sites": [["Tb", "4e", 0.2381, 0.1782, 0.2109], ["N", "4e", 0.0073, 0.1118, 0.6715], ["N", "4e", 0.2897, 0.7291, 0.1944], ["N", "4e", 0.3845, 0.2144, 0.9689], ["O", "4e", 0.0471, 0.2364, 0.5805], ["O", "4e", 0.0778, 0.0698, 0.777], ["O", "4e", 0.0978, 0.5345, 0.8422], ["O", "4e", 0.2224, 0.6788, 0.601], ["O", "4e", 0.2655, 0.2299, 0.9564], ["O", "4e", 0.3148, 0.5317, 0.1864], ["O", "4e", 0.3327, 0.6585, 0.7944], ["O", "4e", 0.4296, 0.1546, 0.0841], ["O", "4e", 0.4432, 0.2391, 0.3677]], "relaxed_in": "r²SCAN+rVV10", "before_relaxation": {"source": "a calculated one from the Materials Project", "space_group": "P2_1/c", "cell": {"a": 10.997, "b": 6.152, "c": 9.672, "beta": 92.56}, "sites": [["Tb", "4e", 0.2371, 0.1817, 0.2115], ["N", "4e", 0.0082, 0.1097, 0.6741], ["N", "4e", 0.2881, 0.7333, 0.1953], ["N", "4e", 0.3821, 0.2155, 0.9681], ["O", "4e", 0.049, 0.2327, 0.5829], ["O", "4e", 0.077, 0.0697, 0.7798], ["O", "4e", 0.0962, 0.5322, 0.8398], ["O", "4e", 0.2224, 0.6741, 0.6021], ["O", "4e", 0.2641, 0.2333, 0.9565], ["O", "4e", 0.3114, 0.5352, 0.1886], ["O", "4e", 0.3309, 0.6535, 0.7942], ["O", "4e", 0.4262, 0.1588, 0.0835], ["O", "4e", 0.4411, 0.2433, 0.366]]}}, "values": {"formation_energy_eV_per_atom": -1.095, "energy_above_hull_meV_per_atom": 0, "band_gap_eV": 3.89, "gap_is_direct": true, "least_direct_gap_eV": 3.89, "density_g_per_cm3": 3.6, "volume_Å3_per_atom": 12.23, "magnetic_order_without_4f_moments": "none", "dimensions_of_bonding": 2, "is_polar": false, "nearest_neighbours_Å": {"N–O": 1.22, "Tb–O": 2.33}, "neighbours": {"Tb": "10 O at 2.33 to 2.65 Å", "N1, N2 and N3": "3 O at 1.22 to 1.30 Å", "O1, O2, O3, O4, O6, O7 and O8": "1 N at 1.24 to 1.26 Å and 1 Tb at 2.33 to 2.47 Å", "O5": "1 N at 1.30 Å and 2 Tb at 2.42 and 2.49 Å", "O9": "1 N at 1.22 Å and 1 Tb at 2.65 Å"}, "shortest_distances_of_other_pairs_Å": {"Tb–N": 2.81}, "lowest_mixture_of_other_formulas": [{"formula": "N2O4", "space_group": "Im-3", "share_of_atoms": 0.692, "formation_energy_eV_per_atom": -0.233, "structure_is_from": "the Materials Project"}, {"formula": "Tb2O2(O2)", "space_group": "C2/m", "share_of_atoms": 0.231, "formation_energy_eV_per_atom": -3.32, "structure_is_by_analogy": true}, {"formula": "O2", "space_group": "C2/m", "share_of_atoms": 0.077, "formation_energy_eV_per_atom": -0.068, "structure_is_from": "the Materials Project"}], "energy_above_that_mixture_meV_per_atom": -162}, "notes_on_the_results": {"notes": ["DFT reaches this structure both by itself and after a learned potential has taken the relaxation's first steps. No distortion of lower symmetry was looked for, except any that an order of spins or orbitals brings, so the crystal may be unstable against one.", "Through its 10 O, Tb shares edges with 4 N, and corners with 2 Tb and 2 N. Through their 3 O, N1 and N2 each share an edge with 1 Tb, and a corner with 1 Tb. Through its 3 O, N3 shares edges with 2 Tb.", "The strongest bonds, judged by their lengths, form layers, and the shortest contact between those is O–O at 2.92 Å.", "The relaxed crystal is itself among the listed phases, one from the Materials Project, and the Materials Project or the COD lists a sample in its space group.", "No moments survive from a start with parallel spins.", "The band gap is direct, at Γ."]}, "run_times": {"relaxation_and_ground_state": ["The learned potential PET-OMat, first guess at the structure, which DFT may not use (52 atoms): 18 s on 4 vCPUs (AMD EPYC).", "Our DFT code, r²SCAN+rVV10 single point, 2 runs (52 atoms, spin-polarised): 16 s (18 k-points) and 20 s (16 k-points) on 16 vCPUs (AMD EPYC).", "Our DFT code, r²SCAN+rVV10 relaxation, 3 runs (52 atoms): from 20 s (12 k-points, 7 steps) to 37 s (16 k-points, 11 steps) on 16 vCPUs (AMD EPYC), summing to 78 s.", "Our DFT code, r²SCAN+rVV10 single point with band energies, 2 runs (52 atoms, 18 k-points): 12 s (bands at 5 k-points) and 36 s (bands at 66 k-points) on 16 vCPUs (AMD EPYC).", "Together these used 44 vCPU-minutes."]}}